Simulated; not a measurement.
{"formula": "LiAg2IBr6", "space_group": "P1", "property": "spin–orbit splittings at the band edges", "method": {"name": "r²SCAN with spin–orbit coupling", "program": "dft", "known_error": "In our tests on 11 semiconductors with no atom heavier than tellurium, r²SCAN's split-off energies were typically 5% under the measured ones (in Carrier and Wei, arXiv:cond-mat/0403409), while its gaps are usually too narrow, and its spin splittings have had only one test against measurement (Sakano et al., arXiv:1205.3005)."}, "notes": ["The bands, and so the gap, were made self-consistent with spin–orbit coupling, with no atom moved.", "Coordinates of k are in the reciprocal axes of the conventional cell."], "caution": "The crystal's structure or ground state is in some doubt; see the notes after the results.", "structure": {"cell": {"a": 7.582, "b": 7.162, "c": 6.578, "alpha": 93.26, "beta": 65.14, "gamma": 66.78}, "sites": [["Li", "1a", 0, 0, 0], ["Ag", "1a", 0.4192, 0.3843, 0.8397], ["Ag", "1a", 0.4053, 0.9368, 0.3038], ["I", "1a", 0.9909, 0.507, 0.5078], ["Br", "1a", 0.1859, 0.2301, 0.745], ["Br", "1a", 0.1911, 0.7218, 0.5732], ["Br", "1a", 0.3772, 0.7672, -0.0454], ["Br", "1a", 0.6077, 0.1512, 0.0647], ["Br", "1a", 0.8026, 0.7606, 0.2958], ["Br", "1a", 0.8329, 0.2433, 0.4406]], "relaxed_in": "r²SCAN+rVV10", "starting_structure": "a calculated one from the Alexandria database"}, "values": {"r²SCAN_gap_without_the_coupling_eV": 0.84, "r²SCAN_gap_with_the_coupling_eV": 0.78, "valence_top_at": "near k = (0.46, 0.1, 0.15)", "conduction_bottom_at": "near k = (0.06, 0.31, −0.1)", "valence_spin_splitting_meV": 45, "conduction_spin_splitting_meV": 55}, "ground_state": {"method": "r²SCAN+rVV10", "program": "dft", "energy_above_hull_meV_per_atom": 66, "magnetic_order": "none"}, "notes_on_the_results": {"notes": ["Without the coupling, neither edge is a threefold level that lies clear of the other bands, so no split-off energy is given.", "Spins at the valence edge: the band's two branches lie 45 meV apart, with their spins roughly along [1 3 1]. The edge is a valley away from the k-points at which time reversal makes them meet, so it has no linear coefficient. Of such points the band comes nearest to the edge at the zone-boundary point k = (0.5, 0, 0), 22 meV lower, near which its branches part by 2αk, with α of 0.23 eV Å roughly along [3 −2 0], 0.09 roughly along [0 2 1], and next to nothing at right angles to both.", "Spins at the conduction edge: the band's two branches lie 55 meV apart, with their spins roughly along [2 −2 −3]. The edge is a valley away from the k-points at which time reversal makes them meet, so it has no linear coefficient. Of such points the band comes nearest to the edge at the zone-boundary point k = (0.5, 0.5, 0.5), 44 meV higher, near which its branches part by 2αk, with α of 0.19 eV Å roughly along [1 0 0], 0.08 roughly along [1 −3 0], and next to nothing at right angles to both.", "The remaining notes are on the crystal's structure and ground state.", "The crystal's relaxation moved far from the starting structure.", "At its size, the gap in r²SCAN+rVV10 is typically 20 to 40% too narrow, by our tests, and can be under half the real one."]}, "run_times": {"this_property": ["r²SCAN single point (10 atoms, 36 k-points): 19 s on 4 vCPUs (Intel Xeon).", "r²SCAN single point (10 atoms, 150 k-points): 6 s on 16 vCPUs (AMD EPYC).", "r²SCAN single point with band energies, 3 runs (10 atoms, 100 k-points): from 9 s (bands at 77 k-points) to 14 s (bands at 45 k-points) on 16 vCPUs, summing to 34 s.", "r²SCAN+SOC single point with band energies (10 atoms, 4×4×4 k-mesh, with a search for the band edges over many further k-points): 99 s on 16 vCPUs (Intel Xeon).", "Together these used 38 vCPU-minutes."]}}